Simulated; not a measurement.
{"formula": "Sc3Ir2Ga", "space_group": "P4/mmm", "property": "optical response and colour of a metal", "method": {"name": "r²SCAN", "program": "dft", "known_error": "In our tests on 21 metals, its reflectance near 633 nm missed the measured one by 4 percentage points in the median, but by 19 to 28 in copper, TiN and AuAl₂, and in an earlier test by 38 in VN."}, "notes": ["The spectrum is that of independent particles, without local fields or spin–orbit coupling. The free electrons' damping isn't calculated, but taken as 0.1 eV. The transitions between bands are smeared by 0.1 eV, and their lifetimes, which would smooth peaks and dips, are left out.", "A reflectance is a flat surface's at normal incidence, and the colour is that of its mirror reflection in daylight. They and ε are means over polarisations. The film is free-standing and has that mean ε, and the sunlight is AM1.5G. The sphere is far smaller than the wavelength, and a value for a range is a mean over photon energy.", "The lowest plasmon is taken as the first energy at which ε₁ rises through zero with an ε₂ under 2, or under 5 if that zero is sharp. The strongest peak of energy loss can lie far higher. Over 8 eV ε₁ often grazes zero, so the plasmon can be many eV wide, and another zero could have counted. Its energy hasn't been tested against measurement."], "structure": {"cell": {"a": 3.24, "c": 9.852}, "sites": [["Sc", "1a", 0, 0, 0], ["Sc", "2g", 0, 0, 0.3241], ["Ir", "2h", 0.5, 0.5, 0.1657], ["Ga", "1d", 0.5, 0.5, 0.5]], "relaxed_in": "r²SCAN", "starting_structure": "a calculated one from the Alexandria database"}, "values": {"unscreened_plasma_energy_of_free_electrons_eV": 3.75, "polarisation_of_plasmon_and_onset": "none, as they are those of the mean ε", "lowest_plasmon_eV": 13.96, "interband_onset_eV": null, "reflectance_percent": {"450 nm": 43, "550 nm": 52, "633 nm": 58, "650 nm": 59}, "permittivity_at_633_nm": {"ε1": -4.7, "ε2": 19}, "interband_ε2": {"0.5 eV": 49, "0.75 eV": 48, "1 eV": 36, "1.25 eV": 32, "1.5 eV": 35, "2 eV": 18, "3 eV": 10, "5 eV": 15}, "plasmonic_quality_−ε1/ε2_at_633_nm": 0.25, "colour_CIELAB": {"L*": 77, "a*": 2, "b*": 10, "C*": 10}, "sunlight_absorbed_by_an_opaque_piece_percent": 43, "daylight_through_a_10_nm_film_percent": 29, "width_of_hyperbolic_range_eV": 0.0, "absorption_of_a_small_sphere_in_water_um2_per_um3": {"400 to 700 nm": 18, "700 to 1350 nm": 4.4}, "mean_interband_ε2_from_800_to_2500_nm": 39}, "ground_state": {"method": "r²SCAN", "program": "dft", "energy_above_hull_meV_per_atom": 6, "magnetic_order": "none"}, "notes_on_the_results": {"notes": ["The free electrons' plasma energy is 3.75 eV (3.7 across c and 3.8 along c). The mean ε₁ first rises through zero at 0.68 eV, but with an ε₂ of 51 that is too damped to count as a plasmon. The lowest zero that is sharp, or has little loss, is the plasmon at 13.96 eV.", "Up to 8 eV, the mean ε₂ of the transitions between bands has a local peak of 19 at 4.5 eV. It is already over 1 at 0.3 eV, the lowest energy that is looked at, so no onset is given. A clear window, in which it stays under 1 just above the plasmon, is looked for only where the plasmon lies under 5 eV.", "At 633 nm, depending on the polarisation, it reflects 56% across c and 61% along c, a contrast of 4 points by the unrounded values.", "Between 0.5 and 5 eV, a small sphere of it in water absorbs with its most prominent peak at 2.97 eV, where its cross-section for each volume is 24 μm² per μm³ and ε is 1.5 + 9.9i for the polarisation that absorbs most. By 5 eV that cross-section has risen further, to 35. The sphere's plasmon needs ε₁ near −3.5 and a small ε₂.", "From 0.52 eV to 1.20 eV, ε₁ is negative for one polarisation and positive for another, and that is the widest of several such stretches. But to count as hyperbolic it has to be larger in size than ε₂ in both, and no such range is 0.05 eV wide. Within that stretch it comes nearest at 0.96 eV, where ε is −12 + 38i across c and 13 + 43i along c."]}, "run_times": {"this_property": ["r²SCAN single point with independent-particle optics (6 atoms, 588 k-points, 147-point k-mesh for the optics, 100 bands, k·p interpolation between the k-points): 41 s on 4 vCPUs (AMD EPYC)."]}}